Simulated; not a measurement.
{"formula": "C14H14Cl2N4Zn", "space_group": "P2_1", "property": "relaxed structure and formation energy", "method": {"name": "r²SCAN+rVV10", "program": "dft", "known_error": "On molecular and organic crystals with hydrogen in our tests, none with a Hubbard U, it put 14 formation energies 0.1 eV per atom below their measured enthalpies, and made volumes 5% too small, on average. Its competing phases and elements may have used one too. Put on one zero, their energies agreed within 0.13 meV per atom in nine of ten, but about one magnetic run in fifty ended in another state."}, "notes": ["The hull is built from a list of measured and predicted phases of these elements, in the same method. Most of those were relaxed by a learned potential and then loosely by DFT, which in a few left the potential's cell as it was.", "The formation energy leaves out zero-point energy, which matters with so much hydrogen.", "An organic compound can lie far above the hull and still keep, since its bonds change only over high barriers.", "The groups are judged by their atoms' distances, and leave out bonds to metals.", "A label such as C1 counts that element's sites, in the structure's order.", "The formation energy is relative to hcp Zn, graphite, N₂ molecules, H₂ molecules and Cl₂ molecules.", "Our list of phases has no other structure of this formula, so none was compared.", "The gap in r²SCAN+rVV10 is typically 20 to 30% too narrow, by our tests."], "values": {"formation_energy_eV_per_atom": -0.124, "energy_above_hull_meV_per_atom": 222, "cohesive_energy_eV_per_atom": 4.81, "band_gap_eV": 4.45, "gap_is_direct": false, "least_direct_gap_eV": 4.46, "density_g_per_cm3": 1.72, "volume_Å3_per_atom": 10.33, "magnetic_order": "none", "covalent_groups_of_non_metals_per_formula_unit": {"C14H14N4": 1}, "dimensions_of_bonding": 1, "is_polar": true, "nearest_neighbours_Å": {"C–H": 1.08, "C–N": 1.34, "C–C": 1.38, "Zn–N": 2.01, "Zn–Cl": 2.24}, "neighbours": {"Zn": "2 N at 2.01 and 2.02 Å (107° apart) and 2 Cl at 2.24 Å [ZnN₂Cl₂ tetrahedron, angles 105 to 114°]", "C1, C7, C8 and C13": "1 H at 1.08 Å, 1 N at 1.34 Å and 1 C at 1.38 to 1.39 Å (N–C–C 108 to 111°)", "C2, C4, C5, C9, C10 and C11": "1 H at 1.08 to 1.09 Å and 2 C at 1.38 to 1.39 Å (C–C–C 105 to 121°)", "C3 and C14": "2 H at 1.09 Å (108° apart), 1 N at 1.45 to 1.46 Å and 1 C at 1.50 to 1.51 Å (N–C–C 112°)", "C6 and C12": "3 C at 1.39 to 1.51 Å", "N1 and N3": "1 C at 1.34 Å, 1 N at 1.35 Å (C–N–N 106°) and 1 Zn at 2.01 to 2.02 Å", "N2 and N4": "2 C at 1.34 to 1.46 Å and 1 N at 1.35 Å", "H1, H2, H3, H4, H5, H6, H7, H8, H9, H10, H11, H12, H13 and H14": "1 C at 1.08 to 1.09 Å", "Cl1 and Cl2": "1 Zn at 2.24 Å"}, "lowest_mixture_of_other_formulas": [{"formula": "C", "share_of_atoms": 0.386}, {"formula": "Zn2(NH3)2(NH2)3Cl", "space_group": "P2_12_12", "share_of_atoms": 0.286, "formation_energy_eV_per_atom": -0.512, "structure_is_from": "OQMD"}, {"formula": "NH4Cl", "space_group": "P-43m", "share_of_atoms": 0.257, "formation_energy_eV_per_atom": -0.706, "structure_is_from": "the Materials Project"}, {"formula": "CH4", "space_group": "I-43m", "share_of_atoms": 0.071, "formation_energy_eV_per_atom": -0.258, "structure_is_from": "the Materials Project"}], "energy_above_that_mixture_meV_per_atom": 222}, "structure": {"cell": {"a": 7.494, "b": 10.89, "c": 8.915, "beta": 96.53}, "sites": [["Zn", "2a", 0.1918, -0.0004, 0.2996], ["C", "2a", 0.0547, 0.279, 0.7532], ["C", "2a", 0.1445, 0.4775, 0.231], ["C", "2a", 0.1459, 0.5524, 0.9638], ["C", "2a", 0.1966, 0.489, 0.3849], ["C", "2a", 0.1981, 0.2351, 0.8521], ["C", "2a", 0.2101, 0.5586, 0.1296], ["C", "2a", 0.2469, 0.3323, 0.9476], ["C", "2a", 0.2565, 0.9563, 0.6284], ["C", "2a", 0.3122, 0.5824, 0.439], ["C", "2a", 0.3273, 0.6519, 0.1844], ["C", "2a", 0.3567, 0.8917, 0.7437], ["C", "2a", 0.3773, 0.6649, 0.3389], ["C", "2a", 0.4642, 0.814, 0.6701], ["C", "2a", 0.4993, 0.7681, 0.3993], ["N", "2a", 0.0173, 0.3952, 0.7871], ["N", "2a", 0.1361, 0.4266, 0.9069], ["N", "2a", 0.2977, 0.9198, 0.4933], ["N", "2a", 0.4265, 0.8333, 0.521], ["H", "2a", 0.0234, 0.7336, 0.3399], ["H", "2a", 0.0103, 0.5907, 0.9422], ["H", "2a", 0.0536, 0.404, 0.1908], ["H", "2a", 0.1459, 0.4246, 0.4624], ["H", "2a", 0.1576, 0.0275, 0.6334], ["H", "2a", 0.2329, 0.6058, 0.898], ["H", "2a", 0.2588, 0.1453, 0.8568], ["H", "2a", 0.3498, 0.5916, 0.5597], ["H", "2a", 0.353, 0.9025, 0.8636], ["H", "2a", 0.3508, 0.3415, 0.0406], ["H", "2a", 0.3772, 0.7167, 0.1064], ["H", "2a", 0.3694, 0.2335, 0.5529], ["H", "2a", 0.4352, 0.2473, 0.2887], ["H", "2a", 0.4805, 0.3343, 0.689], ["Cl", "2a", 0.0778, 0.1775, 0.3696], ["Cl", "2a", 0.3943, 0.0206, 0.1349]], "relaxed_in": "r²SCAN+rVV10", "before_relaxation": {"source": "a measured one from the Crystallography Open Database", "space_group": "P2_1", "cell": {"a": 7.692, "b": 10.992, "c": 8.94, "beta": 97.21}, "sites": [["Zn", "2a", 0.1923, 0, 0.2989], ["C", "2a", 0.0536, 0.2825, 0.7532], ["C", "2a", 0.1456, 0.4787, 0.2294], ["C", "2a", 0.146, 0.5546, 0.9624], ["C", "2a", 0.1982, 0.4895, 0.3843], ["C", "2a", 0.1987, 0.24, 0.8502], ["C", "2a", 0.2096, 0.5593, 0.1296], ["C", "2a", 0.2475, 0.337, 0.9429], ["C", "2a", 0.2566, 0.9542, 0.6282], ["C", "2a", 0.3104, 0.5824, 0.4393], ["C", "2a", 0.3241, 0.6519, 0.1858], ["C", "2a", 0.356, 0.8903, 0.7442], ["C", "2a", 0.3734, 0.6648, 0.3411], ["C", "2a", 0.4607, 0.8139, 0.6715], ["C", "2a", 0.493, 0.7676, 0.4008], ["N", "2a", 0.0157, 0.3972, 0.7878], ["N", "2a", 0.1369, 0.4294, 0.9053], ["N", "2a", 0.2961, 0.9179, 0.4935], ["N", "2a", 0.4232, 0.8323, 0.5223], ["H", "2a", 0.0174, 0.73, 0.3367], ["H", "2a", 0.0177, 0.5956, 0.9417], ["H", "2a", 0.0552, 0.4079, 0.1872], ["H", "2a", 0.1513, 0.4252, 0.4613], ["H", "2a", 0.1612, 0.0233, 0.645], ["H", "2a", 0.2338, 0.6068, 0.9021], ["H", "2a", 0.2586, 0.1511, 0.8515], ["H", "2a", 0.3491, 0.5908, 0.5592], ["H", "2a", 0.3518, 0.8986, 0.8641], ["H", "2a", 0.3569, 0.3385, 0.0314], ["H", "2a", 0.375, 0.7142, 0.1087], ["H", "2a", 0.3793, 0.2316, 0.5582], ["H", "2a", 0.444, 0.2503, 0.2749], ["H", "2a", 0.4917, 0.3304, 0.6895], ["Cl", "2a", 0.0849, 0.1765, 0.3715], ["Cl", "2a", 0.3891, 0.0191, 0.1356]]}}, "measured": ["Measured at 100 K: a = 7.692 Å, b = 10.992 Å, c = 8.940 Å and β = 97.21° (Balamurugan and Mukherjee, CrystEngComm, 2005; COD 7203777). The relaxed volume is 3.6% smaller. In the measured cell, the relaxed fractional coordinates put every atom but H within 0.07 Å of its measured place, and every H within 0.15 Å. A measured place of H is often rough, above all where it was found with X-rays, which hardly see H and put it too near the atom that it is bonded to."], "notes_on_the_results": {"notes": ["DFT reaches this structure both by itself and after a learned potential has taken the relaxation's first steps. No distortion of lower symmetry was looked for, except any that an order of spins or orbitals brings, so the crystal may be unstable against one.", "The strongest bonds, judged by their lengths, form chains, and the shortest contact between those is H–H at 2.38 Å. Between atoms other than H it is C–C at 3.26 Å.", "No moments survive from a start with parallel spins.", "The band gap is indirect, from a point near k = (0.38, 0, −0.3) to the zone-boundary point k = (0.5, 0, −0.5). At their nearest, the two edges' k-points lie 0.16 Å⁻¹ apart. The least direct gap lies at a point near k = (0.43, 0, −0.42). Here k is in the reciprocal axes of the conventional cell."]}, "run_times": {"relaxation_and_ground_state": ["The learned potential PET-MAD, first guess at the structure, which DFT may not use (70 atoms): 48 s on 4 vCPUs (AMD EPYC).", "r²SCAN+rVV10 single point, 2 runs (70 atoms, spin-polarised): 28 s (12 k-points) and 28 s (16 k-points) on 16 vCPUs (AMD EPYC).", "r²SCAN+rVV10 relaxation, 4 runs (70 atoms): from 27 s (12 k-points, 6 steps) to 74 s (12 k-points, 12 steps) on 16 vCPUs (AMD EPYC), summing to 3.1 min.", "r²SCAN+rVV10 single point with band energies, 3 runs (70 atoms, 16 k-points): from 27 s (bands at 17 k-points) to 64 s (bands at 68 k-points) on 16 vCPUs (AMD EPYC), summing to 2.1 min.", "Together these used 1.7 vCPU-hours."]}}